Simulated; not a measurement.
{"formula": "Li2GaMoF8", "space_group": "Cmmm", "property": "band gap", "method": {"name": "HSE06, without phonons or spin–orbit coupling", "program": "dft", "known_error": "In our one test on a magnet of a 4d or 5d metal HSE06's gap was about 2 eV wider than the measured one, and in 44 magnetic insulators of 3d metals it missed by 0.7 eV on average."}, "notes": ["The least direct gap is taken within one spin.", "HSE06's band edges were sought on its k-mesh, at points where the ground state's bands lie at or near their edges, and where its own levels pointed to a narrower gap. So a place that symmetry doesn't fix is usually taken from those bands, and is only rough.", "Excitations within a partly filled d shell can absorb light far below this gap.", "An atomic sphere holds only a third to three quarters of a 4d or 5d ion's spin.", "Coordinates of k are in the reciprocal axes of the conventional cell.", "The remaining notes are on the crystal's structure and ground state.", "The gap in r²SCAN+U may be too narrow, but a U on Mo or W can also open a gap in a crystal that is really a metal.", "r²SCAN+U can choose the wrong magnetic order, or give one to a crystal that really has none."], "caution": "The crystal's structure or ground state is in some doubt; see the notes after the results.", "structure": {"cell": {"a": 6.491, "b": 6.614, "c": 6.249}, "sites": [["Li", "4k", 0, 0, 0.2456], ["Ga", "2b", 0.5, 0, 0], ["Mo", "2c", 0.5, 0, 0.5], ["F", "4g", 0.2158, 0, 0], ["F", "4h", 0.1892, 0, 0.5], ["F", "8n", 0, 0.3077, 0.2338]], "relaxed_in": "r²SCAN+U (U = 2.7 eV on Mo)", "starting_structure": "a calculated one from the Alexandria database"}, "values": {"band_gap_eV": 3.72, "gap_type": "between opposite spins", "valence_top_at": "Γ", "conduction_bottom_at": "Γ", "least_direct_gap_eV": 4.47, "least_direct_gap_at": "near k = (0, 0.2, 0.5)", "sizes_of_the_largest_moments_within_atomic_spheres_μB": {"Mo": 1.69}}, "ground_state": {"method": "r²SCAN+U", "program": "dft", "energy_above_hull_meV_per_atom": 23, "band_gap_eV": 3.96, "magnetic_order": "ferromagnetic", "kind_of_order_is_decided_in_this_method": false}, "notes_on_the_results": {"notes": ["The valence top is in the majority spin, and the conduction bottom in the other.", "The remaining notes are on the crystal's structure and ground state.", "The magnetic order is undecided, since the lowest states are too close to rank with confidence.", "The gap depends on the order: in r²SCAN+U and on the same k-points, another state, with opposed spins and no net moment, has a gap that is 0.13 eV wider."]}, "run_times": {"this_property": ["HSE06 single point with band energies (12 atoms, 32 k-points, bands at 2 k-points, spin-polarised): 21 s on 16 vCPUs (Intel Xeon).", "PBEsol+U single point (12 atoms, 32 k-points, spin-polarised): 8 s on 4 vCPUs (Intel Xeon).", "HSE06 single point (12 atoms, 32 k-points, spin-polarised): 15 s on 16 vCPUs (Intel Xeon).", "Together these used 10 vCPU-minutes."]}}